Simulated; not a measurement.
{"formula": "Ag2BiSbSe4", "space_group": "Imma", "property": "point defect", "of": {"defect": "Se vacancy", "site": ["Se", "8h", 0, 0.0015, 0.246]}, "method": {"name": "HSE06 supercell at one k-point, with the atoms held where r²SCAN left them after a search in PBEsol, and corrected for its size", "program": "VASP 6.6.1, with our DFT code for the band gap and the permittivities, our DFT code for the step to the valence-band top, and pydefect 0.10.1 for the correction", "known_error": "Seven anion vacancies' levels were 0.5 eV from measured ones on average. Any check of this hybrid's levels against measurement, here or in the notes, used r²SCAN's step from the supercell's highest filled level to the valence-band top. None was repeated with the hybrid's own step, which is used here. That step is calculated in our DFT code, and is taken to be the same in VASP."}, "notes": ["The remaining notes are on the crystal's structure and ground state.", "r²SCAN puts Cu's and Ag's filled d levels too high, so such a compound's gap is typically 0.6 to 1.1 eV too narrow, and can close."], "caution": "Some of these results are doubtful; see the notes after them.", "values": {"host_band_gap_eV": 0.66, "stable_charges": [2, 0, -2], "further_charges_may_be_stable": true, "transition_levels": [{"charges": "+2/0", "above_valence_band_eV": 0.23, "below_conduction_band_eV": 0.43}, {"charges": "0/-2", "above_valence_band_eV": 0.58, "below_conduction_band_eV": 0.08}]}, "structure": {"cell": {"a": 8.181, "b": 8.224, "c": 11.604}, "sites": [["Ag", "4a", 0, 0, 0], ["Ag", "4c", 0.25, 0.25, 0.25], ["Bi", "4b", 0, 0, 0.5], ["Sb", "4d", 0.25, 0.25, 0.75], ["Se", "8h", 0, 0.0015, 0.246], ["Se", "8i", 0.2419, 0.25, 0.0007]], "relaxed_in": "r²SCAN", "starting_structure": "a calculated one from the Alexandria database"}, "ground_state": {"method": "r²SCAN", "program": "our DFT code", "energy_above_hull_meV_per_atom": 18, "magnetic_order": "none"}, "notes_on_the_results": {"notes": ["Charges from +2 to −2 were calculated, in a supercell of 64 atoms whose images lie 11.6 Å apart. There, at one mean-value k-point, away from Γ, VASP relaxed 15 defect structures with PBEsol, and then, with r²SCAN, the best at each charge that the defect held. A relaxation stops, often at its first step in the second functional, once it is predicted to gain under 4 meV more in the first or 8 meV in the second, and that gain is counted. One that runs out of steps may have up to 50 meV left. The size correction (after Kumagai and Oba) uses a static permittivity of 80 to over 200 by axis. Of two sites it is on the one that is lowest at a charge of +2, by 0.07 eV in PBEsol. Its other charges were started only there, and on another site its levels may differ.", "VASP then ran HSE06 on five of the defect's structures and on the perfect cell, with the atoms held. Those are the states that were stable in r²SCAN or might become so, and the hybrid hasn't tested any other charge. The valence-band top is the perfect cell's highest level, moved by HSE06's own step from its k-point to the true top, and the gap of 0.7 eV is HSE06's by our DFT code. These values leave out spin–orbit coupling, which narrows the ground state's gap by 0.08 eV. The step from the perfect cell's highest filled level to the valence-band top is 0.39 eV, by two HSE06 runs in our DFT code on r²SCAN's structures: the perfect supercell at its one k-point, and the crystal's own cell on a k-mesh. Having only one k-point shifts that level, usually downwards through the exact exchange, and counting the step from it cancels that error.", "As the Fermi level rises through the gap, the defect's charge goes from +2 to 0, then −2. (+2/0) lies 0.23 eV above the valence-band top and 0.43 eV below the conduction-band bottom. It takes more than one electron at once (negative U), and there the charge +1 lies 0.31 eV higher. (0/−2) lies 0.58 eV above the valence-band top and 0.08 eV below the conduction-band bottom. It takes more than one electron at once, but there the charge −1 lies 0.06 eV higher, so near that a negative U isn't shown.", "Counting from the valence-band top, the study from r²SCAN's energies, in the same gap, has (+2/0) at 0.13 eV; (0/−2) at 0.55 eV. Not all of that study's levels are settled.", "At a charge of +2, its 3 nearest Ag (at first 2.85 to 2.89 Å away) move about 0.2 Å outwards, its 2 nearest Sb (at first 2.91 Å away) move about 0.05 Å inwards, and its nearest Bi (at first 2.95 Å away) moves about 0.1 Å inwards. At a charge of 0, one Ag atom nearby moves 2.5 Å, into the empty site, and then has 2 Ag at 2.89 to 2.93 Å, 1 Bi at 2.95 Å, 2 Sb at 2.97 to 3.34 Å and 1 Se at 2.98 Å. At a charge of −2, one Ag atom nearby moves 2.9 Å, into the empty site, and then has 1 Se at 2.68 Å, 2 Sb at 2.78 to 3.04 Å, 2 Ag at 2.82 to 2.86 Å and 1 Bi at 2.91 Å.", "That near the valence-band top, and at so high a charge, (+2/0) may not lie in the gap at all, given the error of the correction for the cell's size. That near the conduction-band bottom, and at so high a charge, (0/−2) may not lie in the gap at all, given the error of the correction for the cell's size. Not every starting structure settled in the search for a distortion that traps an electron at a charge of +2, so a lower state at a charge of +1 may have been missed.", "At a charge of 0 and −2 it has in effect become Ag on Se's site beside a vacancy of Ag. No barrier to that change was calculated, so a plain vacancy may persist, with other levels. Only the nearest neighbours are listed, so longer bonds may be left out."]}, "run_times": {"this_property": ["Our DFT code, HSE06 single point with band energies (16 atoms, 48 k-points, bands at 9 k-points): 6.2 min on 16 vCPUs (Intel Xeon).", "Our DFT code, HSE06 single point (16 atoms, 48 k-points): 3.6 min on 16 vCPUs (Intel Xeon).", "Our DFT code, r²SCAN single point with band energies (16 atoms, 48 k-points, bands at 4 k-points): 32 s on 4 vCPUs (Intel Xeon).", "Our DFT code, r²SCAN DFPT Γ-point phonons, permittivity and Born charges with their ground state (16 atoms, 72 k-points, 7×7×7 k-mesh for the density and further k-points of its own for the field's response): 9.0 min on 16 vCPUs (Intel Xeon).", "Our DFT code, r²SCAN DFPT Γ-point phonons with their ground state (16 atoms, 6×6×6 k-mesh): 6.0 min on 16 vCPUs (Intel Xeon).", "pydefect, finite-size charge corrections, 20 runs: 2 to 4 s each on 4 vCPUs, summing to 52 s.", "Our DFT code, HSE06 single point of the perfect supercell for the step to the valence-band top (64 atoms, 1 k-point): 32 s on 16 vCPUs (Intel Xeon).", "Our DFT code, HSE06 single point with band edges for the step to the valence-band top (16 atoms, 80 k-points): 51 s on 16 vCPUs (Intel Xeon).", "Its runs, timed or not, include those on the perfect crystal, and the semilocal search for the defect's structures."]}}